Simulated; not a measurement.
{"formula": "NpPuO4", "space_group": "R-3m", "property": "orbital make-up of the electronic states", "method": {"name": "r²SCAN+U (U = 1 eV on Np and 1 eV on Pu), with Löwdin's projections of the states", "program": "dft", "known_error": "We haven't tested it with a U on an f shell, and without a U another choice of orbitals often changes a share by 10 to 60% of itself, and typically moves a centre by 0.1 eV, or by 0.3 for an early metal's d and 0.7 for a metal's p."}, "notes": ["The DFT code projects the states on free atoms' orbitals, made orthogonal by Löwdin's method, and our own script averages over energy, so counts and shares are approximate.", "A shell's centre is the mean energy of the middle 80% of its filled states, over all its element's atoms, and its marks are the means around their 10% and 90% points. Its count includes its share of the bonds, so a formally empty shell has one too.", "What a shell has below the lowest energy that is counted, as in the 2s bands of N, O and F, is left out, so its count can be short.", "Energies are from the valence-band top, and states are counted down to −12 eV. A shell may have gaps between its marks, so its centre is a mean and needn't be a level. Weight in a distant band can pull a mark far out, and the centre too.", "The U lowers the filled states of the shell that it acts on and raises the empty ones, so these figures depend on its size.", "In reality the 5f states of Np and Pu are much changed by spin–orbit coupling and by correlation, which are left out, so their figures are only a rough guide.", "The shares of the highest filled and the lowest empty state are means over any states that are degenerate with them. Those within 0.3 eV can differ, since a flatter band nearby can outweigh that state.", "The rest of the states lies in shells that aren't named, such as most elements' outer s, or in no orbital, as between the atoms. Most metals' empty p shells aren't projected on, so their neighbours' counts and shares take in part of that weight.", "The d shells of Np and Pu are wide enough to take in part of the neighbours' states, so their weight in the filled states can be too high.", "The remaining notes are on the crystal's structure and ground state.", "The ground state's moments on neptunium and plutonium are the spins alone, without the orbital moments that spin–orbit coupling brings. The real moments on neptunium and plutonium, and their order, may be quite different, or they may vanish.", "r²SCAN+U can choose the wrong magnetic order, or give one to a crystal that really has none."], "caution": "The crystal's structure or ground state is in some doubt; see the notes after the results.", "values": {"filled_shells": {"Np 6d": {"electrons_per_atom": 1.4, "centre_eV": -4.33, "lower_mark_eV": -5.3, "upper_mark_eV": -2.5}, "Np 5f": {"electrons_per_atom": 3.7, "centre_eV": -1.18, "lower_mark_eV": -3.5, "upper_mark_eV": -0.3}, "Pu 6d": {"electrons_per_atom": 1.3, "centre_eV": -4.27, "lower_mark_eV": -5.3, "upper_mark_eV": -2.6}, "Pu 5f": {"electrons_per_atom": 4.8, "centre_eV": -1.88, "lower_mark_eV": -3.7, "upper_mark_eV": -0.9}, "O 2p": {"electrons_per_atom": 4.7, "centre_eV": -3.36, "lower_mark_eV": -5.0, "upper_mark_eV": -1.7}}, "shares_within_0.3_eV_of_the_valence_band_top_percent": {"Np 5f": 61, "O 2p": 28, "Pu 5f": 8, "Np 6d": 1, "the rest": 2}, "shares_within_0.3_eV_of_the_conduction_band_bottom_percent": {"Pu 5f": 85, "O 2p": 7, "Np 5f": 5, "Pu 6d": 1, "the rest": 1}, "shares_of_the_highest_filled_state_percent": {"Np 5f": 48, "O 2p": 39, "Pu 5f": 11, "the rest": 2}, "shares_of_the_lowest_empty_state_percent": {"Pu 5f": 83, "Np 5f": 10, "O 2p": 5, "the rest": 2}, "other_spins_edge_below_the_valence_band_top_eV": 1.64, "other_spins_edge_above_the_conduction_band_bottom_eV": 0.89, "top_and_bottom_have_opposite_spins": false}, "structure": {"cell": {"a": 3.814, "c": 18.981}, "sites": [["Np", "3a", 0, 0, 0], ["Pu", "3b", 0, 0, 0.5], ["O", "6c", 0, 0, 0.1261], ["O", "6c", 0, 0, 0.3747]], "relaxed_in": "r²SCAN+U (U = 1 eV on Np and 1 eV on Pu)", "starting_structure": "a calculated one from the Alexandria database"}, "ground_state": {"method": "r²SCAN+U", "program": "dft", "energy_above_hull_meV_per_atom": 0, "magnetic_order": "ferromagnetic"}, "notes_on_the_results": {"notes": ["The remaining notes are on the crystal's structure and ground state.", "The electrons with a U may settle in several states, and this is the lowest that a search found in this cell."]}, "run_times": {"this_property": ["r²SCAN+U single point with density of states (6 atoms, 8×8×8 k-mesh, 17×17×17 k-mesh for the density of states, spin-polarised): 29 s on 16 vCPUs (Intel Xeon)."]}}